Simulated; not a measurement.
{"material": "amorphous SiO₂/largely crystalline HfO₂ with an oxide layer of 75% Al and 25% Po", "family": "dipole layers between amorphous silica and largely crystalline hafnia", "design": {"dopant": "Po", "codopant": "Al", "share": 75}, "added_cations_1e14_per_cm2": {"Al": 5.44, "Po": 1.81}, "method": "Learned potentials made this structure. NEP89 quenched the two films, and PET-MAD relaxed them, and then, with every mass set to 25 u, melted the middle of the stack at 5000 K, held it at 3200 K for 4.5 ps, cooled it to 1400 K in 9 ps and then to 100 K, and relaxed it. r²SCAN at 500 eV (PAW, Γ point, dipole correction) then relaxed it for up to 12 steps, towards 0.12 eV/Å. Atoms tagged 0 stayed where the potentials put them, and those tagged 2 moved as one body. The undoped stacks' and crystalline oxides' values were calculated beforehand in the DFT code, with the same PAW files. A threshold shift is the vacuum step of a blank, which is the same stack with a layer of HfO₂, less this stack's.", "check_against_measurements": "This method missed its check: for six elements, differences between mean shifts were 0.32 V off, where 0.25 was allowed and predicting no change gives 0.44. That supports a large change's direction, and not its size. The other quantities are unchecked. Measured with Al alone, in other stacks: +40 mV for each 10¹⁴/cm² (Suarez-Segovia et al., IEEE Electron Device Letters), and +0.12 V for 0.56 nm of its oxide (Zheng et al., IEEE Transactions on Electron Devices, 2022). No measured shift was compared for Po.", "limits": "There is no silicon channel, gate metal or fixed charge, and the layer was put at the interface by hand. The potentials have no explicit long-range electrostatics. PET-MAD's energies favour large dipoles more than r²SCAN's do, so it probably exaggerates differences between layers. The slab's free faces can set its gap. The melt's height is fixed by an assumed volume for each oxide, which the added thickness mostly repeats.", "note": "This is one small glass. Its step scatters from glass to glass by 0.6 to 1.2 V, depending on the layer, so only the mean of many is a prediction. A state's shares are as the DFT code divides it among the atoms, and another division would give other shares.", "zero_of_the_shifts": "The blank only adds HfO₂ to HfO₂, which should shift nothing, yet its vacuum step lies 0.26 ± 0.05 V from that of the stack with no layer, for an unknown cause. So the zero of these shifts is unsure by about that much, and those from the blank were mostly more negative than the measured ones.", "threshold_shift_of_all_cells_V": {"mean": -0.368, "standard_error": 0.079, "cells": 126, "mean_from_the_stack_with_no_layer": -0.106}, "r2SCAN": {"vacuum_step_hafnia_less_silica_eV": -2.142, "slab_gap_eV": 3.933, "highest_filled_state_shares": {"Si": 0.01, "O": 0.94, "Hf": 0.01, "Po": 0.0, "Al": 0.04}, "lowest_empty_state_shares": {"Si": 0.02, "O": 0.47, "Hf": 0.1, "Po": 0.39, "Al": 0.03}, "threshold_shift_V": 0.364, "largest_force_left_eV_per_angstrom": 0.056, "dopants": {"Al": {"effective_coordination_number": 4.15, "oxygen_bond_angstrom": 1.794, "share_of_its_oxygens_on_Si": 0.36, "share_of_its_oxygens_on_Hf": 0.59}, "Po": {"effective_coordination_number": 2.93, "oxygen_bond_angstrom": 2.008, "share_of_its_oxygens_on_Si": 0.33, "share_of_its_oxygens_on_Hf": 0.33}}, "Si_O_Si_bridges": 42, "oxygens_on_one_Si": 12, "O_O_bonds": 0}, "structure_from_the_learned_potentials": {"cell_angstrom": [10.5, 10.5, 29.0], "elements": "Si O O Si O O O O O O O O O O Si O O O O Si O Si O Si O O O Si O O Si O Si Si O O O O O Si O O Si Si Si Si Si O O O O O O Si Si O O O Si Si Si Si O O O O O O Si Si O O O O O Hf O O Hf Hf O O O Hf Hf O Hf O Hf O O Hf O O O O O O O O O O Hf Hf O Hf O Hf Hf Hf O O Hf O O O O O O O O Hf O O O O O O Hf O O Hf O Hf Hf O Hf O Hf Hf Hf O O O O Po O O O Al O Al O O Al Po O O O O O O Al Al Al", "tags": "011000001100101101111111010100100110011011101011111001101100001100000110122221121212221222111222221221211121111121112211121121211222111122212122111111111111111111111", "positions_angstrom": [[5.218, 5.362, 8.135], [1.139, 5.967, 11.514], [8.11, 3.719, 9.343], [4.324, 3.213, 6.246], [1.137, 1.319, 6.062], [6.629, 0.207, 6.264], [0.399, 10.289, 8.216], [4.559, 6.758, 7.576], [2.113, 5.434, 9.169], [1.671, 0.949, 14.516], [2.836, 3.386, 5.604], [2.194, 7.564, 6.792], [1.041, 8.029, 9.83], [7.838, 1.337, 8.381], [1.868, 3.796, 9.292], [9.295, 5.822, 10.358], [4.456, 1.588, 6.374], [9.175, 9.177, 10.064], [5.438, 7.097, 12.2], [8.608, 1.283, 12.586], [5.398, 5.772, 9.727], [4.467, 9.776, 9.546], [3.867, 0.516, 10.413], [4.344, 2.092, 10.63], [0.028, 6.51, 5.643], [9.337, 10.337, 12.4], [10.154, 7.907, 7.797], [10.059, 6.174, 11.766], [5.563, 3.87, 5.37], [4.366, 4.037, 7.668], [0.18, 1.517, 14.784], [4.326, 9.26, 6.423], [7.028, 4.199, 6.072], [9.442, 4.627, 9.238], [9.888, 7.721, 12.167], [3.38, 8.829, 8.788], [7.637, 2.713, 6.28], [5.423, 8.544, 10.073], [4.643, 2.228, 12.212], [1.472, 2.885, 6.34], [3.337, 7.064, 10.776], [1.365, 7.615, 18.923], [8.963, 8.951, 11.689], [0.607, 7.782, 6.473], [1.879, 6.683, 10.252], [0.201, 0.11, 6.594], [1.706, 5.823, 16.186], [7.962, 6.562, 14.984], [9.762, 2.084, 13.48], [7.188, 1.271, 13.347], [7.506, 8.519, 12.151], [1.792, 2.91, 7.932], [9.182, 0.542, 6.283], [4.934, 7.077, 10.644], [7.472, 2.265, 9.699], [9.522, 5.233, 7.693], [5.83, 2.388, 9.904], [3.083, 3.082, 10.167], [10.381, 8.952, 9.029], [7.81, 1.194, 6.779], [5.103, 0.162, 6.816], [3.623, 8.076, 7.362], [0.267, 3.763, 9.71], [8.255, 1.794, 11.051], [5.194, 0.178, 8.424], [0.514, 9.245, 5.759], [6.644, 5.122, 7.367], [0.252, 3.848, 5.867], [9.777, 5.136, 6.106], [6.039, 8.522, 12.825], [0.184, 2.845, 15.84], [8.309, 4.967, 5.384], [0.036, 1.971, 19.649], [5.362, 8.469, 21.806], [5.363, 5.75, 21.621], [1.865, 7.004, 23.203], [1.864, 5.751, 21.621], [7.108, 1.36, 16.237], [8.738, 5.703, 19.47], [5.36, 1.749, 23.195], [7.183, 9.84, 19.962], [3.61, 0.456, 23.559], [3.448, 9.783, 19.876], [7.111, 9.586, 22.092], [0.112, 4.342, 22.109], [1.859, 3.224, 21.813], [3.136, 8.685, 18.072], [7.108, 2.896, 23.629], [8.859, 1.749, 23.197], [8.862, 3.227, 21.816], [8.984, 1.865, 17.68], [3.722, 3.135, 18.162], [3.67, 1.784, 19.737], [7.111, 8.15, 23.625], [1.855, 0.5, 21.608], [8.866, 5.755, 21.627], [8.858, 0.502, 21.608], [1.864, 8.471, 21.805], [7.061, 7.033, 19.789], [0.11, 2.895, 23.63], [5.36, 0.498, 21.607], [8.726, 4.399, 17.806], [3.612, 4.339, 22.101], [8.844, 0.813, 19.544], [0.152, 4.828, 19.772], [5.512, 5.817, 19.355], [3.613, 8.152, 23.624], [2.009, 5.86, 19.491], [5.548, 0.005, 16.247], [0.051, 3.164, 17.859], [2.503, 7.258, 16.502], [5.066, 1.6, 17.629], [5.363, 7.002, 23.204], [5.497, 4.228, 18.102], [3.828, 6.946, 19.053], [1.46, 9.908, 18.035], [7.108, 0.454, 23.564], [3.615, 5.707, 23.576], [6.0, 8.48, 14.469], [9.086, 9.896, 18.053], [3.572, 4.515, 19.861], [3.613, 9.587, 22.088], [7.16, 4.548, 20.023], [1.881, 2.259, 18.013], [7.113, 5.708, 23.582], [6.335, 6.985, 17.38], [8.863, 8.473, 21.814], [0.036, 9.875, 20.069], [7.07, 2.954, 17.519], [5.362, 3.223, 21.81], [0.12, 5.708, 23.585], [1.858, 1.749, 23.196], [6.592, 3.961, 15.645], [5.317, 0.56, 19.489], [7.374, 8.479, 18.359], [3.577, 9.793, 16.4], [0.114, 9.589, 22.09], [0.107, 0.454, 23.565], [8.865, 7.006, 23.21], [1.795, 0.794, 19.503], [7.112, 4.341, 22.107], [7.018, 1.8, 19.31], [3.61, 2.896, 23.625], [0.117, 8.152, 23.623], [0.112, 5.958, 15.893], [4.791, 4.23, 14.714], [7.298, 9.374, 16.451], [9.566, 5.19, 12.967], [5.35, 9.487, 18.159], [5.49, 0.938, 13.055], [4.909, 6.306, 15.122], [6.456, 7.182, 15.609], [9.251, 7.484, 18.578], [2.972, 8.67, 14.054], [8.532, 0.278, 16.518], [9.075, 4.927, 14.923], [2.505, 5.554, 14.782], [1.819, 4.91, 17.584], [4.591, 0.702, 14.583], [9.82, 0.321, 15.431], [5.31, 9.863, 12.375], [3.706, 3.459, 16.145], [2.966, 10.284, 14.732], [3.322, 7.202, 14.82], [0.046, 8.81, 18.628]]}, "structure_after_r2SCAN": {"cell_angstrom": [10.5, 10.5, 29.0], "elements": "Si O O Si O O O O O O O O O O Si O O O O Si O Si O Si O O O Si O O Si O Si Si O O O O O Si O O Si Si Si Si Si O O O O O O Si Si O O O Si Si Si Si O O O O O O Si Si O O O O O Hf O O Hf Hf O O O Hf Hf O Hf O Hf O O Hf O O O O O O O O O O Hf Hf O Hf O Hf Hf Hf O O Hf O O O O O O O O Hf O O O O O O Hf O O Hf O Hf Hf O Hf O Hf Hf Hf O O O O Po O O O Al O Al O O Al Po O O O O O O Al Al Al", "tags": "011000001100101101111111010100100110011011101011111001101100001100000110122221121212221222111222221221211121111121112211121121211222111122212122111111111111111111111", "positions_angstrom": [[5.218, 5.362, 8.135], [1.1, 5.984, 11.502], [8.064, 3.745, 9.334], [4.324, 3.213, 6.246], [1.137, 1.319, 6.062], [6.629, 0.207, 6.264], [0.399, 10.289, 8.216], [4.559, 6.758, 7.576], [2.052, 5.452, 9.143], [1.482, 0.917, 14.331], [2.836, 3.386, 5.604], [2.194, 7.564, 6.792], [1.038, 8.056, 9.842], [7.838, 1.337, 8.381], [1.816, 3.815, 9.274], [9.277, 5.864, 10.288], [4.456, 1.588, 6.374], [9.136, 9.133, 10.035], [5.431, 7.059, 12.135], [8.488, 1.24, 12.494], [5.389, 5.739, 9.724], [4.458, 9.782, 9.537], [3.827, 0.547, 10.366], [4.296, 2.13, 10.557], [0.028, 6.51, 5.643], [9.307, 10.346, 12.312], [10.154, 7.907, 7.797], [10.009, 6.172, 11.716], [5.563, 3.87, 5.37], [4.366, 4.037, 7.668], [0.003, 1.492, 14.631], [4.326, 9.26, 6.423], [7.028, 4.199, 6.072], [9.408, 4.635, 9.217], [9.808, 7.705, 12.165], [3.38, 8.829, 8.788], [7.637, 2.713, 6.28], [5.419, 8.524, 10.025], [4.616, 2.265, 12.146], [1.472, 2.885, 6.34], [3.32, 7.038, 10.752], [1.106, 7.504, 18.692], [8.91, 8.939, 11.657], [0.607, 7.782, 6.473], [1.846, 6.69, 10.238], [0.201, 0.11, 6.594], [1.363, 5.765, 15.931], [7.6, 6.371, 14.695], [9.589, 2.114, 13.361], [7.07, 1.126, 13.248], [7.445, 8.583, 12.181], [1.792, 2.91, 7.932], [9.182, 0.542, 6.283], [4.913, 7.061, 10.589], [7.411, 2.292, 9.644], [9.522, 5.233, 7.693], [5.769, 2.431, 9.826], [3.032, 3.127, 10.166], [10.381, 8.952, 9.029], [7.81, 1.194, 6.779], [5.103, 0.162, 6.816], [3.623, 8.076, 7.362], [0.222, 3.76, 9.701], [8.136, 1.791, 11.0], [5.194, 0.178, 8.424], [0.514, 9.245, 5.759], [6.644, 5.122, 7.367], [0.252, 3.848, 5.867], [9.777, 5.136, 6.106], [5.936, 8.512, 12.739], [-0.023, 2.814, 15.668], [8.309, 4.967, 5.384], [-0.231, 1.842, 19.425], [5.085, 8.328, 21.53], [5.087, 5.61, 21.345], [1.589, 6.864, 22.927], [1.588, 5.61, 21.345], [6.86, 1.161, 16.024], [8.459, 5.568, 19.2], [5.083, 1.608, 22.919], [6.925, 9.706, 19.693], [3.334, 0.316, 23.283], [3.189, 9.645, 19.599], [6.834, 9.446, 21.816], [-0.164, 4.201, 21.833], [1.583, 3.084, 21.537], [2.864, 8.557, 17.809], [6.832, 2.756, 23.353], [8.582, 1.609, 22.921], [8.585, 3.087, 21.54], [8.726, 1.771, 17.444], [3.483, 2.974, 17.89], [3.414, 1.641, 19.483], [6.834, 8.01, 23.349], [1.579, 0.36, 21.332], [8.589, 5.615, 21.351], [8.582, 0.362, 21.332], [1.587, 8.331, 21.529], [6.794, 6.892, 19.537], [-0.167, 2.755, 23.354], [5.084, 0.358, 21.331], [8.437, 4.302, 17.519], [3.335, 4.198, 21.826], [8.581, 0.694, 19.288], [-0.128, 4.675, 19.493], [5.24, 5.681, 19.066], [3.337, 8.012, 23.348], [1.749, 5.735, 19.216], [5.348, -0.235, 15.967], [-0.213, 3.085, 17.68], [2.186, 7.187, 16.247], [4.803, 1.459, 17.362], [5.086, 6.862, 22.928], [5.236, 4.086, 17.836], [3.55, 6.802, 18.766], [1.199, 9.796, 17.767], [6.832, 0.314, 23.288], [3.339, 5.567, 23.3], [5.715, 8.463, 14.383], [8.858, 9.785, 17.812], [3.299, 4.381, 19.582], [3.336, 9.447, 21.812], [6.889, 4.41, 19.744], [1.61, 2.17, 17.801], [6.836, 5.567, 23.306], [6.058, 6.828, 17.153], [8.586, 8.333, 21.538], [-0.224, 9.744, 19.806], [6.792, 2.802, 17.247], [5.086, 3.083, 21.534], [-0.157, 5.568, 23.309], [1.582, 1.608, 22.92], [6.256, 3.751, 15.366], [5.053, 0.421, 19.207], [7.134, 8.34, 18.122], [3.341, 9.666, 16.157], [-0.163, 9.449, 21.814], [-0.169, 0.314, 23.289], [8.588, 6.866, 22.934], [1.534, 0.674, 19.243], [6.835, 4.201, 21.831], [6.744, 1.662, 19.05], [3.333, 2.756, 23.349], [-0.16, 8.012, 23.347], [-0.235, 5.932, 15.681], [4.484, 4.122, 14.466], [7.141, 9.194, 16.224], [9.459, 5.146, 12.842], [5.118, 9.33, 17.891], [5.367, 0.888, 12.935], [4.589, 6.203, 14.883], [6.148, 7.021, 15.392], [9.003, 7.361, 18.345], [2.723, 8.607, 13.808], [8.32, 0.143, 16.281], [8.825, 4.835, 14.714], [2.136, 5.5, 14.518], [1.479, 4.847, 17.318], [4.372, 0.625, 14.39], [9.633, 0.278, 15.23], [5.184, 9.822, 12.24], [3.39, 3.388, 15.891], [2.74, 10.206, 14.509], [3.001, 7.115, 14.564], [-0.203, 8.692, 18.365]]}, "run_times": ["melt and quench of 2 cells with the learned potential PET-MAD, 64 runs (165 atoms): 3,810 to 7,407 s each on 4 vCPUs (AMD EPYC).", "r²SCAN relaxation, 127 runs (165 atoms): 298 to 1,766 s each on 16 vCPUs (AMD EPYC, Intel Xeon).", "HSE06 single point, 4 runs (165 atoms): 636 to 881 s each on 16 vCPUs (AMD EPYC, Intel Xeon)."]}